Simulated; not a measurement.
{"material": "amorphous SiO₂/largely crystalline HfO₂ with an oxide layer of 50% Sm and 50% V", "family": "dipole layers between amorphous silica and largely crystalline hafnia", "design": {"dopant": "Sm", "codopant": "V", "share": 50}, "added_cations_1e14_per_cm2": {"Sm": 3.63, "V": 3.63}, "method": "Learned potentials made this structure. NEP89 quenched the two films, and PET-MAD relaxed them, and then, with every mass set to 25 u, melted the middle of the stack at 5000 K, held it at 3200 K for 4.5 ps, cooled it to 1400 K in 9 ps and then to 100 K, and relaxed it. r²SCAN in our DFT code at 500 eV (PAW, Γ point, dipole correction) then relaxed it for up to 12 steps, towards 0.12 eV/Å. Atoms tagged 0 stayed where the potentials put them, and those tagged 2 moved as one body. The undoped stacks' and crystalline oxides' values were calculated beforehand in our DFT code, with the same PAW files. A threshold shift is the vacuum step of a blank, which is the same stack with a layer of HfO₂, less this stack's. The learned potential is poor for open 4f shells, so it melted Y in place of Sm, and only the DFT relaxation tells the two apart. There Sm is trivalent, with its 4f electrons held in the core, so their levels are left out of the gap.", "check_against_measurements": {"summary": "This method missed its check against measured shifts twice. At first, against the stack with no layer, only three of La, Al, Y, Mg and Sc had the right sign, where four were asked. The blank was brought in after that, and Ti, Ta, Sr and three lanthanides were tried, the last with Y standing in for them in the melt. Differences between layers were then 0.32 V off (root mean square), where 0.25 was allowed and predicting no change gives 0.44. Against the blank, ten of the 11 shifts were too negative, and two of the three measured as positive weren't reproduced. The most negative shift was about twice the largest reported for it, and for the four new elements with negative measured shifts, differences were no better than predicting none. So the check supports a large change's direction, and not its size. Most measured doses are unknown, and two values are inferred from abstracts. The other elements, and the gap, thickness and energy, are unchecked.", "properties": {"threshold shift": {"bar": "missed, with differences between layers 0.32 V off, where 0.25 was allowed and predicting no change gives 0.44, and two of three measured positive shifts not reproduced", "least_change_taken_as_resolved": "0.75 V"}}}, "limits": "There is no silicon channel, gate metal or fixed charge, and the layer was put at the interface by hand. The potentials have no explicit long-range electrostatics. PET-MAD's energies favour large dipoles more than r²SCAN's do, so it probably exaggerates differences between layers. The slab's free faces can set its gap. The melt's height is fixed by an assumed volume for each oxide, which the added thickness mostly repeats.", "caution": "Some of these results are doubtful; see the notes after them.", "zero_of_the_shifts": "The blank only adds HfO₂ to HfO₂, which should shift nothing, yet its vacuum step lies 0.26 ± 0.05 V from that of the stack with no layer, for an unknown cause. So the zero of these shifts is unsure by about that much, and those from the blank were mostly more negative than the measured ones. This layer's mean shift is negative from the blank and positive from the stack with no layer, so the calculation doesn't show which way it moves a threshold.", "cells": 127, "threshold_shift_V": {"mean": -0.241, "standard_error": 0.066}, "added_thickness_angstrom": {"mean": 3.201, "standard_error": 0.024}, "slab_gap_r2SCAN_plus_HSE06_opening_eV": {"mean": 3.288, "standard_error": 0.049}, "energy_per_cation_from_crystalline_oxide_eV": {"mean": -0.384, "standard_error": 0.032}, "single_cells_shifts_V": [0.33, -0.08, 0.49, -1.34, -0.76, 1.03, -0.6, -0.41, -1.64, -0.06, -0.58, -2.16, -0.13, -0.55, 1.39, -0.62, -0.53, -0.22, -0.2, 0.72, -1.27, -0.32, -0.79, 0.56, -0.1, -0.54, -0.08, -1.41, 0.66, 0.54, 0.58, -0.46, -0.64, 0.39, -0.82, 0.15, -0.1, 0.91, -1.06, -0.66, 0.49, 0.21, -1.01, -0.35, 0.42, 1.19, -0.15, 0.28, 0.22, 0.27, -0.15, -0.51, 0.85, 0.63, -0.45, 0.13, 0.32, 0.27, -1.03, -0.7, -0.59, 0.46, -0.59, -1.48, -0.71, -0.27, -0.72, -0.97, 0.43, -0.57, 0.58, 0.43, -1.25, -0.26, 0.26, -0.81, 0.14, -0.07, -1.34, -0.39, -0.47, -0.77, -0.76, 0.59, 0.67, 0.2, 0.51, -0.15, -0.24, 0.38, 0.63, 2.0, -0.54, 0.61, -2.75, -0.72, -2.29, -0.2, -0.6, -1.03, -0.94, 0.52, 0.0, 0.22, 0.11, -1.29, -0.1, 0.78, -0.24, -1.24, -0.6, -0.39, 0.33, -0.18, -0.83, -1.34, -0.52, -1.25, -0.54, 0.1, -0.29, -0.16, 0.35, -0.96, -0.43, 0.53, -0.22], "report": "Means over 127 cells, each ± its standard error. Learned potentials melted, quenched and relaxed them, and r²SCAN relaxed their middles further.\nLeft out: 1 because the gap was under 0.2 eV.\nThreshold shift from the blank: −0.24 ± 0.07 V. Single cells scatter by 0.74 V, with quartiles of −0.68, −0.22 and +0.32 V.\nThat is a dipole of −0.09 ± 0.02 D for each added cation, counted positive where the hafnia's side is positive.\nFrom the stack with no layer, the shift would be +0.03 ± 0.08 V. The check against measurements didn't settle which zero is better.\nFormal ionic charges on the same atoms, with no electronic screening, would give −0.50 ± 0.33 V from the blank.\nIn 4 of the cells, HSE06 at fixed atoms moves the shift by −0.01 ± 0.02 V. That isn't included.\nNo measured shift was compared for Sm.\nNo measured shift was compared for V.\nSm: effective coordination number 5.5, with Sm–O bonds of 2.33 Å. Of its oxygens, 33% also bind Si and 51% Hf. Its depths have a standard deviation of 2.0 Å.\nV: effective coordination number 3.9, with V–O bonds of 1.72 Å. Of its oxygens, 19% also bind Si and 48% Hf. Its depths have a standard deviation of 1.7 Å.\nAgainst the stack with no layer, Si–O–Si bridges change by −0.6 ± 0.2 a cell, and oxygens on just one Si by +1.3 ± 0.4. Against the blank, whose HfO₂ itself opens about two bridges, they change by +1.5 ± 0.2 and −2.8 ± 0.4.\nThickness added to the stack with no layer: +3.20 ± 0.02 Å. The melt was held 3.12 Å taller, by an assumed 43.0 Å³ for each added cation with its oxygen, so this thickness mostly repeats an input.\nGap of the whole slab: 3.29 ± 0.05 eV, against 5.09 in the blank. It is r²SCAN's mean of 2.09 eV, plus the 1.20 eV that HSE06 adds in 4 of the cells.\nIn r²SCAN the highest filled state lies 95% on O, with 35% in the two unmelted outer layers. In r²SCAN the lowest empty state lies 71% on V, 26% on O, with 0% in the two unmelted outer layers. A state's shares are as our DFT code divides it among the atoms, and another division would give other shares.\nEnergy to take in a cation from Sm₂O₃ (space group 206, relaxed in r²SCAN in VASP) and V₂O₅ (space group 59, relaxed in r²SCAN in VASP): −0.38 ± 0.03 eV. It includes what the fast quench leaves in the glass.\nThe learned potential is poor for open 4f shells, so it melted Y in place of Sm, and only the DFT relaxation tells the two apart. There Sm is trivalent, with its 4f electrons held in the core, so their levels are left out of the gap.\nr²SCAN's root mean square force on the melted atoms was 0.43 eV/Å before it relaxed them. The largest force left in a cell has a median of 0.10 eV/Å, and is at most 1.82.", "notes_on_the_results": {"known_limit": "Where our DFT code holds a lanthanide's 4f shell in the core, it uses pslibrary's PAW files with an added f projector. That projector was set by agreement with VASP, so a repeat in VASP isn't wholly independent. "}, "run_times": ["melt and quench of 2 cells with the learned potential PET-MAD, 64 runs (168 atoms): 2,203 to 5,305 s each on 4 vCPUs (AMD EPYC, Intel Xeon).", "r²SCAN relaxation in our DFT code, 128 runs (168 atoms): 153 to 782 s each on 16 vCPUs (AMD EPYC, Intel Xeon).", "HSE06 single point in our DFT code, 4 runs (168 atoms): 536 to 917 s each on 16 vCPUs (AMD EPYC)."]}